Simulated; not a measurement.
{"formula": "Gd2(C3H2O6)3·6H2O", "space_group": "R32", "property": "Bader charges", "method": {"name": "r²SCAN+rVV10, with Bader's analysis of the density", "program": "our DFT code", "known_error": "In our tests on over 100 crystals, our DFT code's and VASP's mean charges of an element differed by 0.01 e in the median, and by about 0.3 e at most, in perchlorates, where our DFT code's match a calculation with all the electrons."}, "notes": ["Sites are numbered by element in the order of the structure's list, and are given only where an element's atoms differ by 0.05 e or more.", "A Bader charge is not an oxidation state: in a salt it's usually smaller, and in an alloy it also counts how the atoms share the space.", "Our own script averages the atoms' charges, and gives any maximum of the density on a bond between two like atoms of a non-metal or metalloid to those atoms.", "The remaining notes are on the crystal's structure and ground state.", "The gap in r²SCAN+rVV10 is typically 20 to 30% too narrow, by our tests.", "r²SCAN+rVV10 can choose the wrong magnetic order, or give one to a crystal that really has none."], "caution": "The crystal's structure or ground state is in some doubt; see the notes after the results.", "structure": {"cell": {"a": 9.603, "c": 20.414}, "sites": [["Gd", "6c", 0, 0, 0.2322], ["H", "18f", 0.0282, 0.835, 0.6447], ["H", "18f", 0.0707, 0.5646, 0.7907], ["H", "18f", 0.0868, 0.8424, 0.8704], ["C", "9d", 0.4648, 0, 0], ["C", "18f", 0.0221, 0.3785, 0.0604], ["O", "18f", 0.0133, 0.8317, 0.151], ["O", "18f", 0.0377, 0.2702, 0.7613], ["O", "18f", 0.058, 0.4903, 0.2641], ["O", "18f", 0.0541, 0.856, 0.3193]], "relaxed_in": "r²SCAN+rVV10", "starting_structure": "a measured one from the Crystallography Open Database"}, "values": {"mean_charges_e": {"Gd": 2.32, "H": 0.65, "C": 1.55, "O": -1.26}, "charges_of_unlike_sites_e": {"C1": 1.1, "C2": 1.77}, "mean_basin_volumes_Å3": {"Gd": 13.5, "H": 1.6, "C": 4.7, "O": 15.8}}, "ground_state": {"method": "r²SCAN+rVV10", "program": "our DFT code", "energy_above_hull_meV_per_atom": 65, "magnetic_order": "ferromagnetic", "kind_of_order_is_decided_in_this_method": false}, "notes_on_the_results": {"notes": ["The basins leave out 12% of the cell, where the density is under 0.001 electrons per bohr³.", "The remaining notes are on the crystal's structure and ground state.", "The magnetic order is undecided, since the lowest states are too close to rank with confidence.", "The gap depends on the order: in r²SCAN+rVV10 and on the same k-points, another state, with opposed spins and no net moment, has a gap that is 0.06 eV wider."]}, "run_times": {"this_property": ["Our DFT code, r²SCAN+rVV10 single point with Bader charges (53 atoms, 80 k-points, spin-polarised): 67 s on 16 vCPUs (AMD EPYC)."]}}